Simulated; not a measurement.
{"formula": "Na6FeS4", "space_group": "P6_3mc", "property": "phonon spectrum", "method": {"name": "harmonic phonons by finite displacements in r²SCAN", "program": "The DFT code for the forces and phonopy 4.13 for the interpolation, with our own scripts for the force constants and sums"}, "notes": ["The force constants are from frozen waves at 6 distinct wavevectors, on a superlattice that is at least 17 Å across.", "In its magnetic state the force constants repeat in a cell 2 times the primitive one, in which modes are counted.", "The LO–TO splitting is from Born charges and ε∞ found by perturbation theory with PBEsol+U, on the crystal as relaxed in PBEsol+U, with a U of 3.5 eV on Fe, so the longitudinal modes and the highest frequency are less sure than the rest.", "The modes are counted in a larger cell than the crystal's primitive one, and each wave holds several of the crystal's own. So Γ, the zone's boundary and a wave that doubles the cell are here the larger cell's, and no frequency counts as the crystal's value at one of those.", "The forces are those of its calculated ferrimagnetic order at 0 K.", "A negative frequency is an imaginary one.", "Wavevectors q are in the reciprocal axes of the conventional cell.", "The remaining notes are on the crystal's structure and ground state.", "r²SCAN can choose the wrong magnetic order, or give one to a crystal that really has none."], "caution": "Some of these results are doubtful; see the notes after them.", "structure": {"cell": {"a": 8.895, "c": 6.883}, "sites": [["Na", "6c", 0.1472, 0.8528, 0], ["Na", "6c", 0.4688, 0.5312, 0.3291], ["Fe", "2b", "1/3", "2/3", 0.7098], ["S", "2b", "1/3", "2/3", 0.0548], ["S", "6c", 0.188, 0.812, 0.6052]], "relaxed_in": "r²SCAN", "starting_structure": "a calculated one from the Materials Project"}, "values": {"has_imaginary_modes": null, "most_imaginary_frequency_cm-1": null, "most_imaginary_at": null, "highest_frequency_cm-1": null, "dispersion_in_the_larger_cell_cm-1": null, "density_of_states": null, "mean_frequency_cm-1": null, "zero_point_energy_meV_per_atom": null, "vibrational_entropy_J_per_K_mol_atoms": null, "isochoric_heat_capacity_J_per_K_mol_atoms": null}, "ground_state": {"method": "r²SCAN", "program": "dft", "energy_above_hull_meV_per_atom": 25, "magnetic_order": "ferrimagnetic"}, "notes_on_the_results": {"notes": ["Harmonic force constants are symmetric, but those from this crystal's frozen waves depart from that by up to 2.4 eV/Å², where under 0.01 is usual. So the waves' forces are unsound, perhaps because the electrons didn't keep one state as the atoms moved, and they don't show whether the crystal would distort. None of the spectrum's numbers counts as a value.", "There are imaginary modes at 6 of the 6 wavevectors that were calculated. The lowest calculated mode is 359i cm⁻¹ at q = (1/2, 0, 0). It has 48% of its kinetic energy on Na and 45% on S. Na moves furthest.", "At Γ the optical modes are at 326i, 289i, 248i, 66, 67, 69, 69, 71, 72, 73, 79, 86, 88, 93, 95, 95, 95, 98, 103, 103, 103, 105, 106, 106, 107, 112, 115, 116, 116, 117, 123, 123, 125, 126, 128, 129, 132, 132, 134, 136, 136, 137, 139, 141, 142, 143, 143, 145, 146, 147, 150, 150, 150, 152, 154, 155, 156, 158, 158, 159, 160, 161, 163, 163, 164, 165, 168, 173, 175, 178, 180, 180, 180, 181, 181, 184, 184, 184, 186, 187, 187, 192, 195, 197, 199, 202, 202, 202, 204, 205, 206, 210, 217, 218, 219, 219, 222, 222, 223, 225, 230, 231, 235, 237, 240, 241, 242, 245, 247, 248, 263, 271, 273, 279, 281, 282, 287, 289, 289, 296, 300, 302, 305, 307, 311, 314, 315, 317 and 344 cm⁻¹. That is without the field of a longitudinal wave, with which the highest is 362 cm⁻¹.", "On the zone's boundary, where a wave doubles the cell, the lowest mode at each point is 359i cm⁻¹ at q = (1/2, 0, 0), 346i cm⁻¹ at q = (1/4, 0, 1/4) and 324i cm⁻¹ at q = (1/4, 1/4, 1/4).", "The sums over the modes don't count as values, since they need every mode to be real. With every imaginary mode, which is 6.2% of all, taken as a real one of the same size, the sums over the zone give a mean frequency of 178 cm⁻¹, a zero-point energy of 33.0 meV per atom, and at 298 K an entropy of 32.5 and a heat capacity of 23.3 J/(K·mol of atoms).", "In a magnet with a gap, an imaginary mode of over half the spectrum's highest frequency may mean that the electrons' calculated state is itself unstable, or nearly so, to another order of charges or orbitals. Its size may then be far off, and it needn't show that the real crystal distorts.", "The dispersion's lines are in the reciprocal axes of the conventional cell, and run from Γ up to the wave that doubles the cell in which modes are counted, so each point also has the modes that are folded onto it. A point with * is interpolated, which is least sure for the lowest branches, and can make a real mode imaginary. At ζ = 0 the longitudinal modes have their shift for that direction. The moments make some equivalent directions unlike. Each line is only one of those, and its indices don't say which. Only the lowest and the highest modes are listed, and … stands for the rest.", "The remaining notes are on the crystal's structure and ground state.", "Its opposed Fe moments are equal, as in an antiferromagnet, and it counts as ferrimagnetic only because the cell that was calculated lacks the symmetry that relates their sites in the structure that is given.", "A distortion to a lower symmetry strains the crystal by up to 0.5% and shifts atoms by up to 0.07 Å, which is averaged out in the structure that is given.", "Without a U, the gap in r²SCAN of a compound with moments on an open d shell can be several times too narrow."], "on_the_method": {"known_error": "This calculation's forces are unsound, so the errors that the method had in our tests don't apply to it."}}, "run_times": {"this_property": ["r²SCAN single point, 650 runs (spin-polarised): from 3.3 min (44 atoms, 64 k-points) to 18 min (88 atoms, 32 k-points) on 16 vCPUs, summing to 94 h.", "PBEsol+U single point, 3 runs (spin-polarised): from 26 s (22 atoms, 96 k-points) to 41 s (44 atoms, 16 k-points) on 16 vCPUs (AMD EPYC), summing to 99 s.", "PBEsol+U search for the lowest filling of the orbitals (44 atoms, 4 k-points, spin-polarised, light settings): 4.1 min on 16 vCPUs (AMD EPYC).", "PBEsol+U relaxation, 2 runs (44 atoms, spin-polarised): 80 s (45 k-points, 2 steps) and 1.7 min (16 k-points, 7 steps) on 16 vCPUs (AMD EPYC).", "PBEsol+U single point with band energies, 2 runs (22 atoms, 96 k-points, spin-polarised): 34 s (bands at 13 k-points) and 50 s (bands at 65 k-points) on 16 vCPUs (AMD EPYC).", "PBEsol+U DFPT permittivity and Born charges with their ground state (22 atoms, 32 k-points, 64-point k-mesh for the field's response in a reduced basis, spin-polarised): 6.5 min on 16 vCPUs (AMD EPYC).", "phonopy, phonon spectrum and thermal properties from given force constants (44 atoms): 36 s on 4 vCPUs (Intel Xeon).", "phonopy, phonon density of states from given force constants (44 atoms): 11 s on 4 vCPUs (Intel Xeon).", "phonopy, phonon dispersion from given force constants (44 atoms): 3 s on 4 vCPUs (Intel Xeon).", "Together these used 1505 vCPU-hours."]}}